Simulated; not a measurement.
{"formula": "Ti12PdIn3", "space_group": "P4/mmm", "property": "magnetic ordering temperature, exchange couplings and magnons", "method": {"name": "r²SCAN linear response, with a classical Monte Carlo", "program": "The DFT code and UppASD 6.0.2"}, "notes": ["The spins are turned slightly, with all the electrons free to relax, and the energy is mapped on E = −Σ J e·e over pairs of unit vectors, so a positive J favours parallel spins.", "The response is on a k-mesh of 288 points, with 172 empty bands and a smearing of 0.1 eV.", "The model leaves out anisotropy, which can hold a collinear order against a small gain.", "The Curie–Weiss temperature is much rougher than an ordering temperature, and can have the wrong sign where couplings compete.", "A coupling's neighbours are the number of such pairs that an atom of its first site has, on average.", "An element's sites are numbered as they come in the structure.", "The remaining notes are on the crystal's structure and ground state.", "r²SCAN can give a metal moments that are too large, or that the real one lacks, and can choose the wrong order."], "caution": "Some of these results are doubtful; see the notes after them.", "values": {"curie_temperature_K": null, "mean_field_temperature_K": null, "curie_weiss_temperature_K": 350, "model_keeps_the_order": false, "magnon_bandwidth_meV": null, "mean_spins_with_what_they_induce_μB": {"Ti1": 1.4, "Ti2": 1.5, "Ti3": 0.53, "Ti4": 0.98, "Ti5": 1.44}, "chief_couplings": [{"pair": "Ti1–Ti4", "distance_Å": 2.79, "neighbours": 8, "spins": "parallel", "J_meV": 28.5}, {"pair": "Ti3–Ti4", "distance_Å": 2.93, "neighbours": 4, "spins": "opposed", "J_meV": 1.1}, {"pair": "Ti4–Ti4", "distance_Å": 2.97, "neighbours": 4, "spins": "parallel", "J_meV": -0.36}, {"pair": "Ti5–Ti5", "distance_Å": 2.97, "neighbours": 4, "spins": "parallel", "J_meV": 14.5}, {"pair": "Ti5–Ti5", "distance_Å": 4.21, "neighbours": 2, "spins": "parallel", "J_meV": -7.2}, {"pair": "Ti5–Ti5", "distance_Å": 4.21, "neighbours": 2, "spins": "parallel", "J_meV": 4.6}, {"pair": "Ti5–Ti5", "distance_Å": 4.21, "neighbours": 1, "spins": "parallel", "J_meV": -2.6}, {"pair": "Ti5–Ti5", "distance_Å": 5.95, "neighbours": 2, "spins": "parallel", "J_meV": -8.7}, {"pair": "Ti5–Ti5", "distance_Å": 5.95, "neighbours": 6, "spins": "parallel", "J_meV": 4.8}, {"pair": "Ti2–Ti5", "distance_Å": 2.98, "neighbours": 8, "spins": "parallel", "J_meV": 18.7}, {"pair": "Ti2–Ti5", "distance_Å": 5.15, "neighbours": 16, "spins": "parallel", "J_meV": 5.0}, {"pair": "Ti3–Ti5", "distance_Å": 3.0, "neighbours": 4, "spins": "parallel", "J_meV": 1.5}, {"pair": "Ti3–Ti5", "distance_Å": 5.17, "neighbours": 8, "spins": "parallel", "J_meV": 1.9}, {"pair": "Ti2–Ti2", "distance_Å": 4.21, "neighbours": 4, "spins": "parallel", "J_meV": -10.9}]}, "structure": {"cell": {"a": 4.206, "c": 16.245}, "sites": [["Ti", "1a", 0, 0, 0], ["Ti", "1b", 0, 0, 0.5], ["Ti", "2g", 0, 0, 0.2385], ["Ti", "4i", 0, 0.5, 0.1132], ["Ti", "4i", 0, 0.5, 0.3701], ["Pd", "1c", 0.5, 0.5, 0], ["In", "1d", 0.5, 0.5, 0.5], ["In", "2h", 0.5, 0.5, 0.2415]], "relaxed_in": "r²SCAN", "starting_structure": "a calculated one from the Alexandria database"}, "ground_state": {"method": "r²SCAN", "program": "dft", "energy_above_hull_meV_per_atom": 45, "magnetic_order": "ferrimagnetic", "kind_of_order_is_decided_in_this_method": false}, "notes_on_the_results": {"notes": ["In this calculation it is a metal. The moment on Pd (0.12 μB) counts as induced, and not as a spin.", "All of one atom's couplings add up to: Ti1 +209, Ti2 +177, Ti3 +1.84, Ti4 +53.6, Ti5 +127 meV. In such a sum each counts as positive where it favours this order. The model fades them out between 7 and 14 Å, and each sum is of the faded ones, though the chief couplings are given whole. Couplings that aren't listed change these sums markedly. In the model, parallel spins lie 7.2 meV per spin above this order, with the structure held.", "Cooled in UppASD, the model ends in a spiral or canted state, 1.1 meV per spin below this order. That gain is 2.4% of the cooled state's energy. In that state the Ti3–Ti4 pairs at 5.12 Å that are opposed in this order have a mean cosine of +0.12, and the Ti3–Ti5 pairs at 5.17 Å that are parallel in this order have a mean cosine of +0.38.", "In a classical Monte Carlo (UppASD) the cooled state orders at 313 K, against 475 K in mean field. Since that state isn't the collinear order that was calculated, neither of its temperatures is given as a value. Pairs with the small moments of Ti3 and Ti4 carry 54% of the couplings. Such moments change their size as they turn, which the model leaves out, so the temperatures are rough. In a ferrimagnet the Curie–Weiss temperature describes only the susceptibility far above the transition, and says little about the transition itself.", "The remaining notes are on the crystal's structure and ground state.", "The magnetic order is undecided, since the runs disagree on how the lowest states rank."]}, "run_times": {"this_property": ["r²SCAN single point (16 atoms, 50 k-points, spin-polarised, light settings): 32 s on 4 vCPUs (Intel Xeon).", "r²SCAN single point with exchange couplings (16 atoms, 288 k-points, spin-polarised): 98 min on 16 vCPUs (Intel Xeon).", "UppASD, classical Heisenberg Monte Carlo temperature scan with the model's ground state (12 spins and 2,892 couplings per cell, supercells of some thousands of spins): 87 s on 16 vCPUs (AMD EPYC).", "Together these used 27 vCPU-hours."]}}